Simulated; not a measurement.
{"formula": "LaCu2In", "space_group": "Pmma", "property": "electric field gradients and quadrupole couplings", "method": {"name": "r²SCAN", "program": "dft", "known_error": "In our tests on 74 crystals, none a known magnet or with a U, 83 quadrupole couplings lay typically 10% from the measured ones, but small ones can be far off, and in four salts with nearly degenerate d orbitals Fe's Mössbauer splittings were mostly 1.6 to 3 times too large."}, "notes": ["The gradients are for atoms at rest. Vzz is the tensor's principal value of largest size. A coupling is the size of eQVzz/h, for the isotope's tabulated quadrupole moment Q (Stone, IAEA, INDC(NDS)-0833, 2021). A site's number counts its element's sites in the structure's order.", "Spin–orbit coupling is left out, which can move the gradients at and beside In. In our tests it moved some heavy elements' by next to nothing, and Bi's in Bi₂Se₃ by over half.", "The gradients are those of the magnetic state, whose order, uneven filling of the orbitals or slight distortion can give a site a gradient or an asymmetry that the structure's symmetry forbids. Where it makes a site's atoms differ, the largest is given. An NQR line leaves out the hyperfine field of that order, which would split it."], "caution": "Some of these results are doubtful; see the notes after them.", "values": {"sites": {"La": {"Vzz_1e21_V_per_m2": -1.9, "asymmetry": 0.61, "isotope": "139La", "quadrupole_coupling_size_MHz": 9.44, "highest_NQR_line_MHz": 1.94}, "Cu1": {"Vzz_1e21_V_per_m2": 3.63, "asymmetry": 0.85, "Vzz_axis": "at 85° to its shortest bond (to Cu)", "isotope": "63Cu", "quadrupole_coupling_size_MHz": 19.3, "highest_NQR_line_MHz": 10.8}, "Cu2": {"Vzz_1e21_V_per_m2": 3.4, "asymmetry": 0.85, "Vzz_axis": "along c (towards a neighbouring La)", "isotope": "63Cu", "quadrupole_coupling_size_MHz": 18.1, "highest_NQR_line_MHz": 10.1}, "In": {"Vzz_1e21_V_per_m2": -5.01, "asymmetry": 0.3, "isotope": "115In", "quadrupole_coupling_size_MHz": 93.5, "highest_NQR_line_MHz": 15.5}}}, "structure": {"cell": {"a": 5.265, "b": 4.273, "c": 7.354}, "sites": [["La", "2e", 0.25, 0, 0.2998], ["Cu", "2b", 0, 0.5, 0], ["Cu", "2e", 0.25, 0, 0.9078], ["In", "2f", 0.25, 0.5, 0.6743]], "relaxed_in": "r²SCAN", "starting_structure": "a calculated one from the Alexandria database"}, "ground_state": {"method": "r²SCAN", "program": "dft", "energy_above_hull_meV_per_atom": 35, "magnetic_order": "ferromagnetic", "kind_of_order_is_decided_in_this_method": false}, "notes_on_the_results": {"notes": ["By Löwdin's projections, Cu1's d orbitals hold 9.75 electrons, and dxy + dx²−y² − (dxz + dyz)/2 − dz² is +0.01, with z along the axis of Vzz; Cu2's d orbitals hold 9.71 electrons, and dxy + dx²−y² − (dxz + dyz)/2 − dz² is +0.01, with z along the axis of Vzz. These counts move charge from anions to cations, so they compare only between sites with like neighbours, and to about 0.03 electron. A positive imbalance makes Vzz more positive, but uneven p orbitals, which aren't counted, often outweigh it.", "At La and In, a coarser mesh of k-points may change the gradient by up to a quarter, or by 0.04 × 10²¹ V/m² where it is small.", "Where the asymmetry is near 1, Vzz's sign and axis say little.", "The remaining notes are on the crystal's structure and ground state.", "Learned potentials relaxed some other structures of this formula and put them higher, and DFT didn't calculate them, so one may still be lower.", "DFT often gives a metal weak moments that the real one lacks, so this one's may not be real."]}, "run_times": {"this_property": ["r²SCAN single point with electric field gradients, 2 runs (8 atoms, spin-polarised): 76 s (1,176 k-points) and 2.4 min (2,288 k-points) on 16 vCPUs (Intel Xeon).", "r²SCAN single point (8 atoms, 540 k-points, spin-polarised): 76 s on 16 vCPUs (Intel Xeon).", "Together these used 79 vCPU-minutes."]}}